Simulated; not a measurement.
{"formula": "BaCaTaN3", "space_group": "Cmcm", "property": "electric field gradients and quadrupole couplings", "method": {"name": "r²SCAN", "program": "dft", "known_error": "In our tests on 74 crystals, 83 quadrupole couplings of various elements lay typically 10% from the measured ones, and within 25% four times in five, though small ones can be far off."}, "notes": ["The gradients are for atoms at rest. Vzz is the tensor's principal value of largest size. A coupling is the size of eQVzz/h, for the isotope's tabulated quadrupole moment Q (Stone, IAEA, INDC(NDS)-0833, 2021). A site's number counts its element's sites in the structure's order.", "Spin–orbit coupling is left out, which can move the gradients at and beside Ta. In our tests it moved some heavy elements' by next to nothing, and Bi's in Bi₂Se₃ by over half.", "The remaining notes are on the crystal's structure and ground state.", "The gap in r²SCAN is typically 20 to 30% too narrow, by our tests."], "caution": "Some of these results are doubtful; see the notes after them.", "values": {"sites": {"Ba": {"Vzz_1e21_V_per_m2": 15.9, "asymmetry": 0.25, "isotope": "137Ba", "quadrupole_coupling_size_MHz": 91.0, "highest_NQR_line_MHz": 45.9}, "Ca": {"Vzz_1e21_V_per_m2": 1.98, "asymmetry": 1.0, "isotope": "43Ca", "quadrupole_coupling_size_MHz": 1.95, "highest_NQR_line_MHz": 0.373}, "Ta": {"Vzz_1e21_V_per_m2": 16.9, "asymmetry": 0.11, "isotope": "181Ta", "quadrupole_coupling_size_MHz": 1297, "highest_NQR_line_MHz": 278}, "N1": {"Vzz_1e21_V_per_m2": -2.07, "asymmetry": 0.29, "Vzz_axis": "along b (towards a neighbouring Ta)", "isotope": "14N", "quadrupole_coupling_size_MHz": 1.02, "highest_NQR_line_MHz": 0.842}, "N2": {"Vzz_1e21_V_per_m2": 2.26, "asymmetry": 0.22, "Vzz_axis": "at 80° to its shortest bond (to Ta)", "isotope": "14N", "quadrupole_coupling_size_MHz": 1.12, "highest_NQR_line_MHz": 0.898}}}, "structure": {"cell": {"a": 6.022, "b": 11.388, "c": 5.809}, "sites": [["Ba", "4c", 0, 0.2468, 0.25], ["Ca", "4c", 0, 0.9299, 0.25], ["Ta", "4c", 0, 0.5544, 0.25], ["N", "4c", 0, 0.7222, 0.25], ["N", "8e", 0.2766, 0, 0]], "relaxed_in": "r²SCAN", "starting_structure": "a calculated one from the Alexandria database"}, "ground_state": {"method": "r²SCAN", "program": "dft", "energy_above_hull_meV_per_atom": 8, "magnetic_order": "none"}, "notes_on_the_results": {"notes": ["By Löwdin's projections, N1's p orbital along the axis of Vzz holds 1.40 electrons, and the two across it 1.40 each on average; N2's p orbital along the axis of Vzz holds 1.41 electrons, and the two across it 1.43 each on average. These counts move charge from anions to cations, so they compare only between sites with like neighbours, and to about 0.03 electron. In our tests an imbalance of under 0.2 electron followed the gradient poorly.", "Where the asymmetry is near 1, Vzz's sign and axis say little."]}, "run_times": {"this_property": ["r²SCAN single point with electric field gradients (12 atoms, 200 k-points): 12 s on 4 vCPUs (AMD EPYC).", "r²SCAN single point (12 atoms, 200 k-points): 15 s on 4 vCPUs (AMD EPYC).", "Together these used 1.8 vCPU-minutes."]}}